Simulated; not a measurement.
{"formula": "TlAuSe", "space_group": "Imma", "property": "Mössbauer parameters", "of": {"nucleus": "197Au"}, "method": {"name": "r²SCAN+rVV10", "program": "dft", "known_error": "Those of linear gold(I) were 11 to 38% too small, and those of square-planar gold(III) up to 1.9 mm/s off, most of all where the measured one is near zero."}, "notes": ["Spin–orbit coupling is left out, which can move the gradients at and beside Tl and Au. In our tests it moved some heavy elements' by next to nothing, and Bi's in Bi₂Se₃ by over half.", "The line was fitted to shifts from −1.47 to +2.45 mm/s, so one outside that range may be further off."], "structure": {"cell": {"a": 6.47, "b": 8.98, "c": 5.636}, "sites": [["Tl", "4a", 0, 0, 0], ["Au", "4c", 0.25, 0.25, 0.25], ["Se", "4e", 0, 0.25, 0.5761]], "relaxed_in": "r²SCAN+rVV10", "starting_structure": "a calculated one from the Alexandria database"}, "values": {"sites": {"Au": {"isomer_shift_mm_per_s": null, "quadrupole_splitting_mm_per_s": -4.95, "Vzz_1e21_V_per_m2": -46.7, "asymmetry": 0.02, "Vzz_axis": "towards a neighbouring Se"}}}, "ground_state": {"method": "r²SCAN+rVV10", "program": "dft", "energy_above_hull_meV_per_atom": 17, "magnetic_order": "none"}, "notes_on_the_results": {"notes": ["The parameters are for atoms at rest. Velocities are for the γ ray of 77.3 keV. The splitting has the sign of eQVzz, for the ground level's tabulated quadrupole moment Q of +547 mb (Stone, IAEA, INDC(NDS)-0833, 2021).", "At Au the isomer shift comes out as +2.91 mm/s.", "By Löwdin's projections in the DFT code, Au's d orbitals hold 9.62 electrons, and dxy + dx²−y² − (dxz + dyz)/2 − dz² is +0.18, with z along the axis of Vzz. These counts move charge from anions to cations, so they compare only between sites with like neighbours, and to about 0.03 electron. A positive imbalance makes Vzz more positive, but uneven p orbitals, which aren't counted, often outweigh it.", "The isomer shift is against a source in Pt, from the density at the nucleus by a straight line that is fitted to the measured shifts of 12 sites. It misses those by nearly a fifth of their range, so the shift isn't given as a value."]}, "run_times": {"this_property": ["r²SCAN+rVV10 single point with electric field gradients (6 atoms, 3,072 k-points): 72 s on 4 vCPUs (Intel Xeon).", "r²SCAN+rVV10 single point with electric field gradients on a coarser k-mesh as a check (6 atoms, 1,152 k-points): 25 s on 4 vCPUs (Intel Xeon).", "r²SCAN+rVV10 single point (6 atoms, 576 k-points): 46 s on 4 vCPUs (Intel Xeon).", "Together these used 9.5 vCPU-minutes."]}}